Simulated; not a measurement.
{"formula": "Sr2YMoO6", "space_group": "P2_1/c", "property": "phonon spectrum", "method": {"name": "harmonic phonons by finite displacements in r²SCAN+U", "program": "The DFT code for the forces and phonopy 4.13 for the interpolation, with our own scripts for the force constants and sums", "known_error": "In our tests of r²SCAN on magnetic insulators, mostly with a U, the highest optical frequency at Γ, without any longitudinal shift, was typically 1% from the measured one and at worst 35% (17 crystals), and the entropy, which lacks the spins' part, up to 22% too low (4)."}, "notes": ["The force constants are from frozen waves at 8 distinct wavevectors, on a superlattice that is at least 11 Å across.", "The LO–TO splitting is from Born charges and ε∞ found by perturbation theory with PBEsol+U, on the crystal as relaxed in PBEsol+U, with a U of 4.38 eV on Mo, so the longitudinal modes and the highest frequency are less sure than the rest.", "The sums over the modes are given whether or not the crystal survives to each temperature, and leave out anharmonicity, thermal expansion and the spins' part.", "An instability between the calculated wavevectors could be missed, as could a weak one to a uniform strain.", "The Debye temperature is that of a Debye spectrum with the same mean frequency, and can lie far from the usual one, which rests on the sound waves.", "The dispersion's lines are in the reciprocal axes of the conventional cell, and run from Γ up to the wave that doubles the primitive cell. A point with * is interpolated, which is least sure for the lowest branches, and can make a real mode imaginary. At ζ = 0 the longitudinal modes have their shift for that direction.", "Wavevectors q are in the reciprocal axes of the conventional cell.", "The remaining notes are on the crystal's structure and ground state.", "The gap in r²SCAN+U may be too narrow, but a U on Mo or W can also open a gap in a crystal that is really a metal.", "r²SCAN+U can choose the wrong magnetic order, or give one to a crystal that really has none.", "A U can give moments to a compound with one d electron that really has none, as it does the metal SrVO₃, and VO₂, whose ions really pair."], "structure": {"cell": {"a": 5.769, "b": 5.834, "c": 10.036, "beta": 124.49}, "sites": [["Sr", "4e", 0.2569, 0.0378, 0.7522], ["Y", "2a", 0, 0, 0], ["Mo", "2d", 0.5, 0, 0.5], ["O", "4e", 0.1888, 0.021, 0.2637], ["O", "4e", 0.2647, 0.6875, 0.035], ["O", "4e", 0.3481, 0.219, 0.0414]], "relaxed_in": "r²SCAN+U (U = 2.7 eV on Mo)", "starting_structure": "a calculated one from the Alexandria database"}, "values": {"has_imaginary_modes": false, "highest_frequency_cm-1": 779, "optical_frequencies_at_gamma_cm-1": [92, 95, 101, 102, 108, 113, 113, 121, 128, 131, 140, 141, 144, 147, 149, 153, 162, 170, 187, 197, 201, 222, 225, 228, 235, 243, 246, 254, 257, 264, 269, 287, 290, 320, 330, 331, 340, 351, 379, 379, 387, 390, 390, 418, 440, 498, 501, 507, 511, 516, 534, 535, 536, 566, 679, 754, 779], "frequencies_at_zone_boundary_cm-1": {"q = (1/2, 1/2, 1/2)": [64, 64, 84, 84, 89, 89, 105, 105, 108, 108, 122, 122, 134, 134, 136, 136, 141, 141, 178, 178, 196, 196, 207, 207, 214, 214, 234, 234, 259, 259, 269, 269, 284, 284, 308, 308, 308, 308, 351, 351, 370, 370, 386, 386, 415, 415, 439, 439, 498, 498, 507, 507, 548, 548, 551, 551, 690, 690, 756, 756], "q = (0, 0, 1/2)": [65, 65, 66, 66, 98, 98, 107, 107, 114, 114, 122, 122, 136, 136, 145, 145, 158, 158, 173, 173, 182, 182, 199, 199, 216, 216, 226, 226, 250, 250, 261, 261, 270, 270, 285, 285, 323, 323, 347, 347, 371, 371, 389, 389, 405, 405, 429, 429, 503, 503, 510, 510, 534, 534, 555, 555, 685, 685, 767, 767], "q = (1/2, 0, 0)": [67, 79, 79, 84, 88, 93, 101, 102, 103, 110, 115, 117, 134, 140, 146, 156, 172, 182, 187, 187, 196, 200, 203, 209, 216, 221, 234, 234, 235, 242, 262, 264, 273, 285, 302, 302, 319, 320, 333, 353, 354, 358, 370, 376, 418, 419, 437, 439, 504, 512, 521, 524, 532, 535, 551, 554, 731, 733, 752, 752], "q = (0, 1/2, 1/2)": [69, 69, 80, 80, 88, 88, 99, 99, 104, 104, 119, 119, 149, 149, 167, 167, 177, 177, 181, 181, 199, 199, 199, 199, 212, 212, 239, 239, 253, 253, 260, 260, 289, 289, 307, 307, 331, 331, 346, 346, 365, 365, 365, 365, 410, 410, 428, 428, 515, 515, 521, 521, 534, 534, 555, 555, 729, 729, 748, 748], "q = (1/2, 1/2, 0)": [79, 79, 81, 81, 91, 91, 95, 95, 108, 108, 110, 110, 130, 130, 144, 144, 170, 170, 174, 174, 194, 194, 204, 204, 227, 227, 233, 233, 248, 248, 281, 281, 296, 296, 302, 302, 315, 315, 353, 353, 357, 357, 372, 372, 428, 428, 434, 434, 504, 504, 527, 527, 536, 536, 552, 552, 700, 700, 754, 754], "q = (0, 1/2, 0)": [80, 80, 87, 87, 88, 88, 94, 94, 102, 102, 122, 122, 140, 140, 156, 156, 171, 171, 177, 177, 185, 185, 208, 208, 215, 215, 234, 234, 255, 255, 264, 264, 287, 287, 303, 303, 326, 326, 353, 353, 363, 363, 376, 376, 408, 408, 433, 433, 500, 500, 525, 525, 533, 533, 555, 555, 719, 719, 750, 750], "q = (1/2, 0, 1/2)": [80, 80, 82, 82, 94, 94, 100, 100, 102, 102, 125, 125, 133, 133, 145, 145, 165, 165, 183, 183, 190, 190, 207, 207, 217, 217, 232, 232, 254, 254, 258, 258, 266, 266, 312, 312, 325, 325, 342, 342, 351, 351, 375, 375, 427, 427, 437, 437, 500, 500, 514, 514, 529, 529, 560, 560, 726, 726, 754, 754]}, "dispersion_cm-1": {"(ζ, 0, 0)": {"ζ = 0": [0, 0, 0, 95, 95, 101, 102, 108, 113, 116, 121, 128, 131, 140, 141, 144, 149, 153, 156, 162, 170, 187, 201, 212, 225, 228, 229, 236, 246, 254, 257, 263, 269, 283, 287, 290, 320, 330, 331, 341, 378, 379, 387, 390, 390, 416, 418, 440, 498, 501, 511, 516, 521, 535, 536, 566, 679, 692, 754, 779], "ζ = 1/4*": [49, 61, 84, 90, 94, 95, 101, 102, 108, 110, 118, 128, 133, 141, 147, 148, 152, 159, 165, 171, 182, 194, 195, 222, 228, 230, 233, 235, 242, 243, 253, 268, 271, 284, 292, 296, 320, 325, 336, 344, 363, 366, 372, 384, 405, 427, 429, 435, 506, 509, 513, 516, 523, 528, 558, 559, 699, 705, 756, 772], "ζ = 1/2": [67, 79, 79, 84, 88, 93, 101, 102, 103, 110, 115, 117, 134, 140, 146, 156, 172, 182, 187, 187, 196, 200, 203, 209, 216, 221, 234, 234, 235, 242, 262, 264, 273, 285, 302, 302, 319, 320, 333, 353, 354, 358, 370, 376, 418, 419, 437, 439, 504, 512, 521, 524, 532, 535, 551, 554, 731, 733, 752, 752]}, "(0, ζ, 0)": {"ζ = 0": [0, 0, 0, 92, 96, 101, 106, 108, 113, 113, 123, 128, 131, 141, 144, 144, 147, 149, 157, 162, 170, 196, 197, 204, 222, 228, 235, 243, 243, 254, 256, 261, 264, 269, 287, 313, 320, 330, 340, 351, 379, 379, 387, 390, 390, 390, 418, 445, 498, 506, 507, 516, 530, 534, 536, 566, 679, 685, 754, 779], "ζ = 1/4*": [49, 54, 77, 83, 96, 97, 102, 104, 109, 112, 120, 131, 133, 140, 142, 148, 150, 160, 168, 171, 178, 194, 198, 208, 220, 228, 232, 241, 253, 253, 256, 270, 275, 278, 300, 300, 308, 337, 347, 354, 365, 376, 381, 388, 389, 402, 428, 441, 502, 502, 520, 520, 528, 530, 539, 567, 695, 698, 750, 773], "ζ = 1/2": [80, 80, 87, 87, 88, 88, 94, 94, 102, 102, 122, 122, 140, 140, 156, 156, 171, 171, 177, 177, 185, 185, 208, 208, 215, 215, 234, 234, 255, 255, 264, 264, 287, 287, 303, 303, 326, 326, 353, 353, 363, 363, 376, 376, 408, 408, 433, 433, 500, 500, 525, 525, 533, 533, 555, 555, 719, 719, 750, 750]}, "(0, 0, ζ)": {"ζ = 0": [0, 0, 0, 92, 95, 101, 102, 108, 113, 119, 121, 128, 140, 141, 144, 145, 149, 150, 153, 162, 170, 187, 197, 201, 225, 225, 228, 241, 246, 254, 257, 262, 269, 284, 287, 290, 325, 330, 331, 344, 376, 379, 387, 390, 390, 404, 418, 440, 501, 501, 511, 516, 534, 535, 536, 566, 668, 679, 754, 779], "ζ = 1/4*": [34, 35, 65, 88, 88, 98, 101, 103, 108, 122, 123, 130, 138, 142, 144, 147, 151, 155, 167, 168, 170, 185, 195, 205, 214, 225, 226, 234, 245, 257, 257, 263, 271, 277, 287, 288, 323, 324, 343, 344, 374, 375, 388, 389, 395, 412, 414, 440, 501, 503, 508, 514, 533, 534, 544, 563, 675, 683, 757, 776], "ζ = 1/2": [65, 65, 66, 66, 98, 98, 107, 107, 114, 114, 122, 122, 136, 136, 145, 145, 158, 158, 173, 173, 182, 182, 199, 199, 216, 216, 226, 226, 250, 250, 261, 261, 270, 270, 285, 285, 323, 323, 347, 347, 371, 371, 389, 389, 405, 405, 429, 429, 503, 503, 510, 510, 534, 534, 555, 555, 685, 685, 767, 767]}}, "density_of_states": {"bin_width_cm-1": 40, "percent_of_modes": [0, 4, 14, 10, 9, 9, 9, 7, 7, 5, 6, 0, 6, 7, 1, 0, 0, 3, 3, 1]}, "mean_frequency_cm-1": 299, "mean_frequency_by_element_cm-1": {"Sr": 126, "Y": 205, "Mo": 257, "O": 379}, "debye_temperature_of_the_mean_frequency_K": 574, "widest_gap_cm-1": 101, "branch_groups": [{"branches": 48, "range_cm-1": [0, 445], "kinetic_energy_percent": {"O": 51, "Sr": 25, "Y": 12, "Mo": 12}}, {"branches": 8, "range_cm-1": [497, 567], "kinetic_energy_percent": {"O": 96}}, {"branches": 2, "range_cm-1": [668, 733], "kinetic_energy_percent": {"O": 93}}, {"branches": 2, "range_cm-1": [745, 779], "kinetic_energy_percent": {"O": 99}}], "zero_point_energy_meV_per_atom": 55.6, "vibrational_free_energy_meV_per_atom": {"50 K": 55, "100 K": 53, "200 K": 42, "298 K": 22, "600 K": -78, "1000 K": -267}, "vibrational_entropy_J_per_K_mol_atoms": {"50 K": 1.7, "100 K": 6.4, "200 K": 15.8, "298 K": 23.3, "600 K": 38.9, "1000 K": 51.2}, "isochoric_heat_capacity_J_per_K_mol_atoms": {"50 K": 4.0, "100 K": 9.9, "200 K": 17.1, "298 K": 20.4, "600 K": 23.6, "1000 K": 24.4}, "isochoric_specific_heat_at_298_K_J_per_g_K": 0.448, "mean_on_site_force_constant_N_per_m": {"Sr": 102, "Y": 261, "Mo": 479, "O": 166}, "rms_displacement_along_one_axis_at_298_K_Å": {"Sr": 0.09, "Y": 0.064, "Mo": 0.057, "O": 0.093}, "rms_displacement_along_one_axis_at_0_K_Å": {"Sr": 0.042, "Y": 0.034, "Mo": 0.031, "O": 0.061}, "rms_displacement_by_axis_at_298_K_Å": {"Sr": {"a": 0.088, "b": 0.092, "c": 0.089}, "Y": {"a": 0.063, "b": 0.065, "c": 0.064}, "Mo": {"a": 0.056, "b": 0.058, "c": 0.057}, "O": {"a": 0.091, "b": 0.095, "c": 0.094}}}, "ground_state": {"method": "r²SCAN+U", "program": "dft", "energy_above_hull_meV_per_atom": 0, "magnetic_order": "ferromagnetic"}, "notes_on_the_results": {"notes": ["The optical frequencies at Γ are without the shift of the longitudinal modes, which takes none above the highest.", "The zone's boundary is listed only where a wave doubles the cell. The softest mode there has 63% of its kinetic energy on Sr, 14% on O, 12% on Y and 11% on Mo.", "The forces are those of its calculated ferromagnetic order at 0 K."]}, "run_times": {"this_property": ["r²SCAN+U single point, 145 runs (spin-polarised): from 61 s (20 atoms, 192 k-points) to 8.3 min (40 atoms, 96 k-points) on 16 vCPUs, summing to 9.7 h.", "PBEsol+U single point, 4 runs (20 atoms, spin-polarised): from 8 s (24 k-points, light settings) to 55 s (36 k-points) on 4 vCPUs (Intel Xeon), summing to 93 s.", "PBEsol+U single point, 2 runs (20 atoms, spin-polarised): 27 s (150 k-points) and 33 s (192 k-points) on 16 vCPUs (Intel Xeon).", "PBEsol+U search for the lowest filling of the orbitals, 2 runs (20 atoms, 8 k-points, spin-polarised, light settings): 7 s to 6.0 min each on 4 vCPUs (Intel Xeon).", "PBEsol+U relaxation (20 atoms, 72 k-points, spin-polarised, 7 steps): 14 s on 16 vCPUs (AMD EPYC).", "PBEsol+U single point with band energies, 3 runs (20 atoms, 150 k-points, spin-polarised): from 22 s (bands at 10 k-points) to 43 s (bands at 162 k-points) on 16 vCPUs (Intel Xeon), summing to 88 s.", "PBEsol+U DFPT permittivity and Born charges with their ground state (20 atoms, 90 k-points, further k-points of its own for the field's response, spin-polarised): 5.3 min on 16 vCPUs (Intel Xeon).", "phonopy, phonon spectrum and thermal properties from given force constants (20 atoms): 5 s on 4 vCPUs (AMD EPYC).", "phonopy, phonon density of states from given force constants (20 atoms): 3 s on 4 vCPUs (AMD EPYC).", "phonopy, phonon dispersion from given force constants (20 atoms): 1 s on 4 vCPUs (AMD EPYC).", "Together these used 158 vCPU-hours."]}}